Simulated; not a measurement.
{"formula": "Na3Nd2TbSe6", "space_group": "C2/m", "property": "refractive index and optical absorption", "method": {"name": "r²SCAN+rVV10 by independent particles, moved to HSE06's gap, without excitons, local fields, phonons or spin–orbit coupling", "program": "our DFT code", "known_error": "We have no test with 4f electrons held in the core, and in our tests on 54 other crystals with direct gaps over 1.2 eV, it missed the refractive index measured below the gap by 3% on average."}, "notes": ["The 4f electrons of Nd and Tb are held in the core, so every transition from or to them is missing, and the real crystal can absorb light below these onsets.", "The onsets share the error of HSE06's gap. In our tests on six semiconductors with 4f electrons in the core, HSE06's gap was narrower than the measured one, mostly an edge of absorption, by 0.35 eV on average and by up to 0.6.", "Coordinates of k are in the reciprocal axes of the conventional cell.", "The remaining notes are on the crystal's structure and ground state.", "Nd and Tb are calculated as trivalent, with their 4f electrons held in the core, so those moments and levels are left out. Their PAW files are pslibrary's, regenerated with an added f projector that was set by agreement with VASP.", "The gap in r²SCAN+rVV10 is usually too narrow, but the 4f levels that are left out, above all Pr's and Tb's, can really lie inside a wide gap, and make the real one narrower still."], "caution": "Some of these results are doubtful; see the notes after them.", "values": {"refractive_index_at_long_wavelengths": 2.39, "electronic_permittivity": 5.71, "refractive_index_at_589_nm": 2.56, "refractive_index_at_589_nm_by_polarisation": {"perpendicular to the ab plane": 2.44, "along b": 2.62, "along a": 2.62}, "birefringence_at_long_wavelengths": 0.138, "birefringence_at_589_nm": 0.187, "abbe_number": null, "onset_of_direct_absorption_at_1_per_μm_eV": 3.35, "onset_above_band_gap_eV": 0.81, "onset_of_direct_absorption_at_10_per_μm_eV": 3.41, "direct_absorption_at_589_nm_per_μm": 0, "efficiency_of_an_ideal_solar_cell_0.5_μm_thick_by_direct_absorption_percent": 1.6}, "structure": {"cell": {"a": 7.285, "b": 12.619, "c": 7.292, "beta": 109.47}, "sites": [["Na", "2a", 0, 0, 0], ["Na", "4g", 0, 0.3323, 0], ["Nd", "4h", 0, 0.1665, 0.5], ["Tb", "2d", 0, 0.5, 0.5], ["Se", "4i", 0.2533, 0, 0.7378], ["Se", "8j", 0.2425, 0.3369, 0.7383]], "relaxed_in": "r²SCAN+rVV10", "starting_structure": "a calculated one from the Alexandria database"}, "ground_state": {"method": "r²SCAN+rVV10", "program": "our DFT code", "energy_above_hull_meV_per_atom": 2, "magnetic_order_without_4f_moments": "none"}, "notes_on_the_results": {"notes": ["Every transition is moved up by 0.49 eV, which makes the least direct gap 2.95 eV, as in HSE06. The band gap in HSE06 is 2.54 eV, and without phonons nothing is absorbed between the two.", "The transition across r²SCAN+rVV10's least direct gap, at the zone-boundary point k = (0.5, 0.5, −0.5), is forbidden or nearly so: its Kane energy 2|p|²/m is under 0.01 eV. The first transition at that point whose mean Kane energy is 1 eV or more lies 0.44 eV higher.", "Direct absorption that is under 1 per μm, but can still matter in a thick piece, begins at the least direct gap of 2.95 eV.", "The polarisations' onsets lie close together: their spread, from where one reaches 1 per μm to where all do, is 0.01 eV.", "Up to 10 eV, the mean ε₂, smoothed by 0.1 eV, has peaks of 10 at 3.9 eV and 10 at 6.4 eV.", "The mean index rises by 0.1602 from 656 to 486 nm, for an Abbe number of 9.8, which doesn't count, since with phonons the crystal would absorb some of that light across its indirect gap.", "Sunlight (AM1.5G) offers 5.7 mA/cm² above the band gap of 2.54 eV, of which a film 500 nm thick on a mirror, with no reflection at its front, absorbs 0.8 by direct transitions. With only the radiative loss of a perfect absorber with that gap, a film's efficiency would be 1.6%. With so indirect a gap a real film also absorbs with a phonon's help, as silicon does, and could be far more efficient."]}, "run_times": {"this_property": ["Our DFT code, HSE06 single point with band energies (12 atoms, 36 k-points, bands at 4 k-points): 2.7 min on 16 vCPUs (Intel Xeon).", "Our DFT code, r²SCAN+rVV10 single point with independent-particle optics (12 atoms, 4×4×4 k-mesh, 151 bands, k·p interpolation between the k-points): 2.8 min on 4 vCPUs (Intel Xeon).", "Our DFT code, r²SCAN+rVV10 single point with independent-particle optics (12 atoms, 4×4×4 k-mesh, 1 k-point for the optics, 37 empty bands): 55 s on 4 vCPUs (Intel Xeon).", "Together these used 58 vCPU-minutes."]}}